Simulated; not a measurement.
{"formula": "Rb2KUBr6", "space_group": "C2/m", "property": "effective masses", "method": {"name": "r²SCAN+U without spin–orbit coupling or phonons, as the bare bands' conductivity masses, averaged over each edge's carriers at 300 K", "program": "The DFT code and BoltzTraP2 26.3.1"}, "notes": ["A carrier's mass is the harmonic mean over directions.", "The distance to the next band is the least at one k-point, among the states within 0.1 eV of the edge.", "A density-of-states mass is that of one band with both spins which would hold as many carriers.", "The moments are held in their order, which a real crystal may have lost at 300 K. Another order, even of nearly the same energy, can halve or double a heavy mass.", "Values are capped at 50 mₑ. A heavier mass is only rough, and the interpolation's noise can make it far too light.", "These masses can depend strongly on the U, and with the same U two codes differed by a quarter in one of our tests. Real carriers in such a crystal may hop as small polarons, which are left out.", "In reality an actinide's 5f bands are much changed by spin–orbit coupling and by correlation, which are left out, so the figures for any edge that is made of them are only a rough guide.", "The remaining notes are on the crystal's structure and ground state.", "The ground state's moments on uranium are the spins alone, without the orbital moments that spin–orbit coupling brings. The real moments on uranium, and their order, may be quite different, or they may vanish.", "In our tests on UO₂, CeO₂ and CeF₃, the gap in r²SCAN+U was about 1 to 3 eV too narrow (against the measured gaps in Chen and Kaltsoyannis, J. Phys. Chem. C 126, 11426, 2022; Lukens et al., Chemical Science, 2023; and Itoh et al., Journal of Luminescence, 2009).", "With spin–orbit coupling a gap in r²SCAN+U is usually too narrow, so it needn't be nearer the real one than the gap without.", "r²SCAN+U can choose the wrong magnetic order, or give one to a crystal that really has none."], "caution": "Some of these results are doubtful; see the notes after them.", "values": {"electron_mass_mₑ": 0.67, "electron_masses_by_direction_mₑ": {"at 10° from a": 0.54, "across that direction": 0.76}, "electron_density_of_states_mass_mₑ": 0.38, "effective_density_of_conduction_states_at_300_K_per_cm3": 5.9e+18, "conduction_bottom_at": "Γ", "distance_to_the_next_conduction_band_of_its_spin_eV": 0.13, "distance_to_the_conduction_bottom_of_the_other_spin_eV": 0.08, "hole_mass_mₑ": "over 50", "hole_masses_by_direction_mₑ": {"at 9° from a": 31, "along b": "over 50", "at 9° from the normal to the ab plane": "over 50"}, "hole_density_of_states_mass_mₑ": 13, "effective_density_of_valence_states_at_300_K_per_cm3": 1.1e+21, "valence_top_at": "Γ", "distance_to_the_next_valence_band_of_its_spin_eV": 0.06, "distance_to_the_valence_top_of_the_other_spin_eV": 2.62}, "structure": {"cell": {"a": 14.216, "b": 8.269, "c": 8.416, "beta": 124.28}, "sites": [["Rb", "4i", 0.2477, 0, 0.7249], ["K", "2a", 0, 0, 0], ["U", "2d", 0, 0.5, 0.5], ["Br", "4i", 0.2676, 0, 0.1533], ["Br", "8j", 0.0692, 0.2556, 0.3347]], "relaxed_in": "r²SCAN+U (U = 1 eV on uranium)", "starting_structure": "a calculated one from the Alexandria database"}, "ground_state": {"method": "r²SCAN+U", "program": "dft", "energy_above_hull_meV_per_atom": 36, "magnetic_order": "ferromagnetic", "kind_of_order_is_decided_in_this_method": false}, "notes_on_the_results": {"notes": ["Holes, whose edge lies at Γ: 31.4 mₑ at 9° from a, 90 along b and 290 at 9° from the normal to the ab plane, with a harmonic mean of 64. Their density-of-states mass, that of one band with both spins which would hold as many carriers as all their valleys do, is 12.6 mₑ. At the edge's own wavevector, the next band of its spin lies 0.09 eV lower. Among the states within 0.1 eV of the edge, that vertical distance falls to about 0.06 eV. The other spin's edge lies about 2.62 eV lower.", "The remaining notes are on the crystal's structure and ground state.", "The magnetic order is undecided, since the lowest states are too close to rank with confidence. The spins lie 8.2 Å or more apart and hardly couple, so they would be paramagnetic at all but the lowest temperatures."], "on_the_method": {"known_error": "We have no test on magnets or on bands as narrow as its holes', whose masses depend strongly on the functional and the U, and whose real carriers often hop as small polarons."}}, "run_times": {"this_property": ["r²SCAN+U single point with band energies, 6 runs (10 atoms, 120 k-points, spin-polarised): from 19 s (bands at 39 k-points) to 1.8 min (bands at 320 k-points) on 16 vCPUs, summing to 5.2 min.", "BoltzTraP2, band interpolation and Boltzmann transport (10 atoms, 11 bands, 243 irreducible k-points): 11 s on 4 vCPUs (AMD EPYC).", "Together these used 84 vCPU-minutes."]}}